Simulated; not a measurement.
{"formula": "Y3Mg2AgAu2In", "space_group": "Amm2", "property": "orbital make-up of the electronic states", "method": {"name": "r²SCAN, with Löwdin's projections of the states", "program": "our DFT code", "known_error": "In our tests on 61 crystals, our DFT code and VASP agreed within 0.05 eV on a centre and 1 point on a share nine times in ten, but another choice of orbitals often changes a share by 10 to 60% of itself, and typically moves a centre by 0.1 eV, or by 0.3 for an early metal's d and 0.7 for a metal's p."}, "notes": ["Our DFT code projects the states on free atoms' orbitals, made orthogonal by Löwdin's method, and our own script averages over energy, so counts and shares are approximate.", "A shell's centre is the mean energy of the middle 80% of its filled states, over all its element's atoms, and its marks are the means around their 10% and 90% points. Its count includes its share of the bonds, so a formally empty shell has one too.", "Energies are from the Fermi level, and states are counted down to −12 eV, or −17 for Y 4d, In 5s and In 5p. A shell may have gaps between its marks, so its centre is a mean and needn't be a level. Weight in a distant band can pull a mark far out, and the centre too.", "Densities of states are of both spins, and are converged to about 5%, except beside narrow peaks and in dips. Those at the Fermi level are averaged over about 0.1 eV, so beside a steep edge they take in its tail.", "The rest of the states lies in shells that aren't named, such as most elements' outer s, or in no orbital, as between the atoms. Most metals' empty p shells aren't projected on, so their neighbours' counts and shares take in part of that weight.", "The d shell of Y is wide enough to take in part of the neighbours' states, so its weight in the filled states and at the Fermi level can be too high.", "These states are calculated without spin–orbit coupling, which would split Au 5d and In 5p."], "structure": {"cell": {"a": 3.994, "b": 13.287, "c": 7.742}, "sites": [["Y", "2a", 0, 0, 0], ["Y", "4d", 0, 0.2051, 0.3719], ["Mg", "4e", 0.5, 0.125, 0.7066], ["Ag", "2a", 0, 0, 0.5902], ["Au", "4e", 0.5, 0.1699, 0.0745], ["In", "2b", 0.5, 0, 0.3303]], "relaxed_in": "r²SCAN", "starting_structure": "a calculated one from the Open Quantum Materials Database"}, "values": {"filled_shells": {"Y 4d": {"electrons_per_atom": 2.2, "centre_eV": -2.06, "lower_mark_eV": -5.4, "upper_mark_eV": -0.2}, "Ag 4d": {"electrons_per_atom": 9.8, "centre_eV": -5.46, "lower_mark_eV": -5.9, "upper_mark_eV": -5.0}, "Au 5d": {"electrons_per_atom": 9.6, "centre_eV": -5.08, "lower_mark_eV": -5.5, "upper_mark_eV": -4.6}, "In 5s": {"electrons_per_atom": 1.3, "centre_eV": -5.8, "lower_mark_eV": -7.7, "upper_mark_eV": -2.2}, "In 5p": {"electrons_per_atom": 2.8, "centre_eV": -2.3, "lower_mark_eV": -5.7, "upper_mark_eV": -0.4}}, "states_at_the_fermi_level_per_eV_per_atom": 0.63, "mean_states_per_eV_per_atom_in_ranges_from_the_fermi_level": {"−1.5 to 0 eV": 0.56, "−0.3 to 0 eV": 0.72, "0 to 0.3 eV": 0.58, "0 to 1.5 eV": 0.54}, "shares_at_the_fermi_level_percent": {"Y 4d": 56, "In 5p": 10, "Au 5d": 2, "In 5s": 1, "Ag 4d": 1, "the rest": 30}, "states_at_the_fermi_level_per_eV_per_atom_of_its_element": {"Y 4d": 1.05, "Ag 4d": 0.036, "Au 5d": 0.062, "In 5s": 0.04, "In 5p": 0.59}}, "ground_state": {"method": "r²SCAN", "program": "our DFT code", "energy_above_hull_meV_per_atom": 0, "magnetic_order": "none"}, "notes_on_the_results": {"notes": ["Within 1.5 eV of the Fermi level the density of states, per eV and atom and averaged over about 0.1 eV, is highest (0.89) at the upper end of that range. Within 1.5 eV of the Fermi level it is lowest (0.29) at the lower end of that range."]}, "run_times": {"this_property": ["Our DFT code, r²SCAN single point with density of states (9 atoms, 324 k-points, 1,700-point k-mesh for the density of states): 51 s on 16 vCPUs (AMD EPYC)."]}}